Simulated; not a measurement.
{"formula": "ZrTi2Pt4Sb4", "space_group": "I-42m", "property": "relaxed structure and formation energy", "method": {"name": "r²SCAN", "program": "our DFT code", "known_error": "On compounds other than oxides and halides in our tests, it missed measured formation enthalpies by 0.06 eV per atom and volumes by 1.6% on average. Its competing phases and elements may have used one too. Put on one zero, their energies agreed within 0.13 meV per atom in nine of ten, but about one magnetic run in fifty ended in another state."}, "notes": ["A learned potential took the relaxation's first steps, and DFT finished it. No distortion of lower symmetry was looked for, except any that an order of spins or orbitals brings, so the crystal may be unstable against one.", "The values with spin–orbit coupling rest on a further run, with no atom moved. All the others leave it out. In our tests on six compounds, our DFT code and VASP differed by 0.01 eV per atom on average in the coupling's effect on the formation energy.", "The hull is built from a list of measured and predicted phases of these elements, in the same method. Most of those were relaxed by a learned potential and then loosely by DFT, which in a few left the potential's cell as it was.", "In our tests the cohesive energies of 22 transition metals missed by 0.4 eV per atom on average, and a compound carries its elements' errors in proportion.", "A label such as Sb1 counts that element's sites, in the structure's order.", "Our list of phases has no other structure of this formula, so none was compared.", "With spin–orbit coupling a gap in r²SCAN is usually too narrow, so it needn't be nearer the real one than the gap without."], "caution": "Some of these results are doubtful; see the notes after them.", "structure": {"cell": {"a": 6.278, "c": 12.281}, "sites": [["Zr", "2a", 0, 0, 0], ["Ti", "4d", 0, 0.5, 0.25], ["Pt", "8i", 0.2372, 0.2372, 0.1345], ["Sb", "4c", 0, 0.5, 0], ["Sb", "4e", 0, 0, 0.266]], "relaxed_in": "r²SCAN", "before_relaxation": {"source": "a calculated one from the Open Quantum Materials Database", "space_group": "I-42m", "cell": {"a": 6.299, "c": 12.289}, "sites": [["Zr", "2a", 0, 0, 0], ["Ti", "4d", 0, 0.5, 0.25], ["Pt", "8i", 0.2375, 0.2375, 0.1347], ["Sb", "4c", 0, 0.5, 0], ["Sb", "4e", 0, 0, 0.2665]]}}, "values": {"formation_energy_eV_per_atom": -0.912, "energy_above_hull_meV_per_atom": 11, "cohesive_energy_eV_per_atom": 5.27, "band_gap_eV": 1.03, "gap_is_direct": false, "least_direct_gap_eV": 1.34, "density_g_per_cm3": 9.98, "volume_Å3_per_atom": 22.0, "magnetic_order": "none", "formation_energy_with_spin_orbit_eV_per_atom": -0.898, "band_gap_with_spin_orbit_eV": 0.91, "least_direct_gap_with_spin_orbit_eV": 1.21, "dimensions_of_bonding": 3, "is_polar": false, "nearest_neighbours_Å": {"Pt–Sb": 2.63, "Ti–Pt": 2.64, "Zr–Pt": 2.68}, "neighbours": {"Zr": "4 Pt at 2.68 Å and 6 Sb (4 at 3.14 and 2 at 3.27 Å)", "Ti": "4 Pt at 2.64 Å and 6 Sb (2 at 3.07 and 4 at 3.15 Å)", "Pt": "4 Sb (1 at 2.63, 1 at 2.65 and 2 at 2.77 Å), 2 Ti at 2.64 Å and 1 Zr at 2.68 Å", "Sb1": "4 Pt at 2.77 Å, 2 Ti at 3.07 Å and 2 Zr at 3.14 Å", "Sb2": "4 Pt (2 at 2.63 and 2 at 2.65 Å), 4 Ti at 3.15 Å and 1 Zr at 3.27 Å"}, "lowest_mixture_of_other_formulas": [{"formula": "Ti3Pt4Sb4", "space_group": "I-42m", "share_of_atoms": 0.667, "formation_energy_eV_per_atom": -0.875, "structure_is_from": "OQMD"}, {"formula": "Zr3Pt4Sb4", "space_group": "I-42m", "share_of_atoms": 0.333, "formation_energy_eV_per_atom": -1.019, "structure_is_from": "OQMD"}], "energy_above_that_mixture_meV_per_atom": 11}, "notes_on_the_results": {"notes": ["The formation energy is relative to ω-Zr (lower in r²SCAN than its usual form), ω-Ti (lower in r²SCAN than its usual form), fcc Pt and rhombohedral Sb.", "No moments survive from a start with parallel spins.", "The band gap is indirect, from Γ to the zone-boundary point k = (0, 0, 1). The least direct gap lies at Γ. Here k is in the reciprocal axes of the conventional cell.", "Without spin–orbit coupling, a narrow gap in r²SCAN of a compound of Sb, Te, Hg or Tl can be too wide as well as too narrow."]}, "run_times": {"relaxation_and_ground_state": ["The learned potential PET-MAD, first guess at the structure, which DFT may not use (11 atoms): 13 s on 4 vCPUs (AMD EPYC).", "Our DFT code, r²SCAN single point, 3 runs (11 atoms): from 9 s (32 k-points) to 24 s (36 k-points, spin-polarised) on 4 vCPUs (AMD EPYC), summing to 56 s.", "Our DFT code, r²SCAN relaxation (11 atoms, 36 k-points, 6 steps): 32 s on 4 vCPUs (AMD EPYC).", "Our DFT code, r²SCAN single point with band energies, 2 runs (11 atoms, 36 k-points): 24 s (bands at 50 k-points) and 31 s (bands at 33 k-points) on 4 vCPUs (AMD EPYC).", "Our DFT code, r²SCAN+SOC single point with band energies, 2 runs (11 atoms, 32 k-points): 18 s (bands at 10 k-points) and 22 s (with a search for the band edges over many further k-points) on 16 vCPUs (AMD EPYC).", "Together these used 21 vCPU-minutes."]}}